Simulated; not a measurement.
{"material": "YNi4As2", "space_group": "P4_2/mnm (136)", "method": "Plane-wave PAW DFT in our DFT code, on a perfect, fully ordered crystal, which may really be disordered, or stable only at another pressure or temperature. The main method, r²SCAN, relaxed it at 0 K within its space group, and searched its primitive cell for a lower electronic or magnetic state. Its Fermi surface is in r²SCAN, PBEsol, LAK (the meta-GGA of Lebeda, Aschebrock and Kümmel), HSE06 and r²SCAN with spin–orbit coupling, all from that structure and any moments, with no further search. Spin–orbit coupling is left out unless it's named. The interpolated bands were cut into sheets at a row of energies, for a thermal mean at 295 K, and Chambers's formula was summed over the electrons' semiclassical orbits on them, without magnetic breakdown. Except in any section on phonons, the scattering isn't calculated. Every state is assumed to have either the same mean free path λ or the same relaxation time, whose size then cancels from the weak-field Hall coefficient. In r²SCAN, PBEsol, LAK, HSE06 and r²SCAN with spin–orbit coupling the sheets are the program's coarser ones, since the run with the usual ones failed. The Hall tensors for assumed scattering in r²SCAN, PBEsol, LAK, HSE06 and r²SCAN with spin–orbit coupling, at 295 K, and any bands' parts of them, come instead from further runs, in which our own code summed the weak-field limit of Chambers's formula over the sheets' triangles, with no orbits. Those sheets were cut at the usual accuracy.", "definitions": "The Hall tensor R is that of E = (R B) × J, and is negative for electrons. Its mean is a third of its trace. The Hall density is 1/|eR|, from that mean, and counts the carriers only for a single round pocket. ρλ is the resistivity times an equal path, and its mean is that of the mean conductivity. The Hall mobility is the size of the mean R over the mean resistivity, so in an anisotropic metal it mixes directions. It's left out where the anisotropy is extreme, or puts it above the mobility for every choice of axes. The ballistic conductance is per area of the named plane. x lies along a, y in the plane of a and b, and z at right angles to both.", "tests": "Our tests, as shares of a Hall tensor's largest component (or of 0.5e-10 m³/C, if that is more), for assumed scattering: in the main method, finer meshes and sheets moved about 4,000 metals' tensors at 0 K by a median 0.3%, about one in 100 by over 10%, and the worst by 56%. Our own sum over the triangles stands in for the orbits where the usual sheets failed, where ρλ differs over tenfold between directions, or where the tensors at 0 and 295 K lie very far apart. In PBEsol, VASP with BoltzTraP2 repeated 131 cells of up to 8 atoms within a median 2.5% for equal paths and 5% for equal times, though a tenth were over about 20% off, and the worst 73%. The finer settings moved the mean transverse magnetoresistance at 100 T nm by a median 0.3% of itself and up to 20%, where it's over 0.001%. HSE06's k-mesh is twice as coarse as the others', and neither it nor the phonons' meshes were tested.", "lab_check": "Our Hall coefficients missed their lab check, which was fixed beforehand for equal paths. In 15 nonmagnetic compounds at room temperature, two of them silicides and none an aluminide, the main method's differed from the measured ones by a median 59%, with one sign wrong, and 5 of 14 elements' signs were wrong too. For equal times the compounds' differed by 57%, with no sign wrong. With the phonons' own scattering they differed by 39%, with no sign wrong, in the 14 that gave a value. Most of the measurements are of films or were read off figures, and three doubtful ones were left out. Other studies of three of our worst misses, which we looked for only afterwards, differ from those used by up to tenfold and lie nearer to ours, so these figures may overstate our errors up to twofold.", "series": ["Crystals in P4_2/mnm with 4 As, 8 Ni and 2 X in the primitive cell: Hall coefficients"], "doubts": ["Some of these results are doubtful; see the notes after them."], "with_the_phonons'_scattering": "Its phonons weren't calculated, so its stability is unchecked too.", "Hall_coefficient_at_295_K_for_assumed_scattering_1e-10_m3_C": {"r²SCAN": {"equal_mean_free_paths": {"field along a": -1.09, "field along c": 2.58, "mean": 0.136}, "equal_relaxation_times": {"field along a": 1.69, "field along c": 7.36, "mean": 3.58}}, "PBEsol": {"equal_mean_free_paths": {"field along a": -0.544, "field along c": 3.86, "mean": 0.923}, "equal_relaxation_times": {"field along a": 2.13, "field along c": 7.63, "mean": 3.96}}, "LAK": {"equal_mean_free_paths": {"field along a": -0.857, "field along c": 3.43, "mean": 0.573}, "equal_relaxation_times": {"field along a": 1.58, "field along c": 8.14, "mean": 3.77}}, "HSE06": {"equal_mean_free_paths": {"field along a": 3.35, "field along c": 4.25, "mean": 3.65}, "equal_relaxation_times": {"field along a": 3.27, "field along c": 7.13, "mean": 4.56}}, "r²SCAN with spin–orbit coupling": {"equal_mean_free_paths": {"field along a": -0.938, "field along c": 2.44, "mean": 0.187}, "equal_relaxation_times": {"field along a": 2.05, "field along c": 7.93, "mean": 4.01}}}, "its_mean_for_equal_paths": {"sign": "All 5 methods with a value have it positive, though they share that assumption.", "range_across_methods_1e-10_m3_C": 3.51, "as_percent_of_their_mean_size": 320.0}, "from_that_mean": {"PBEsol": {"sign": "as of holes", "Hall_density_1e22_per_cm3": 6.76, "Hall_density_per_atom": 0.938, "Hall_mobility_for_each_nm_of_path_cm2_V_s": 0.543}, "LAK": {"sign": "as of holes", "Hall_density_1e22_per_cm3": 10.9, "Hall_density_per_atom": 1.51, "Hall_mobility_for_each_nm_of_path_cm2_V_s": 0.342}, "HSE06": {"sign": "as of holes", "Hall_density_1e22_per_cm3": 1.71, "Hall_density_per_atom": 0.237, "Hall_mobility_for_each_nm_of_path_cm2_V_s": 2.3}}, "by_band_in_r²SCAN_for_equal_paths": {"about": "The bands near the Fermi level, upwards in energy, but for those with next to no part. Two that a screw axis sticks together on a face of the zone count as one.", "bands": [{"percent_of_the_conductivity": 29.2, "part_of_the_mean_Hall_coefficient_1e-10_m3_C": 1.93}, {"percent_of_the_conductivity": 48.1, "part_of_the_mean_Hall_coefficient_1e-10_m3_C": 2.64}, {"percent_of_the_conductivity": 22.7, "part_of_the_mean_Hall_coefficient_1e-10_m3_C": -4.43}]}, "magnetoresistance": {"about": "The rise of the resistivity in a field, in % and to no finer than 0.001, for equal paths. It depends only on the field times the path. A mean is over fields and currents along x, y and z. These values have no lab check.", "transverse_mean": {"r²SCAN": {"100 T nm": 3.3, "1000 T nm": 58.0}, "PBEsol": {"100 T nm": 3.4, "1000 T nm": 59.0}, "LAK": {"100 T nm": 3.4, "1000 T nm": 59.0}, "HSE06": {"100 T nm": 3.5, "1000 T nm": 56.0}, "r²SCAN with spin–orbit coupling": {"100 T nm": 3.8, "1000 T nm": 68.0}}, "longitudinal_mean": {"r²SCAN": {"100 T nm": 1.7, "1000 T nm": 24.0}, "PBEsol": {"100 T nm": 1.8, "1000 T nm": 25.0}, "LAK": {"100 T nm": 1.7, "1000 T nm": 25.0}, "HSE06": {"100 T nm": 1.7, "1000 T nm": 23.0}, "r²SCAN with spin–orbit coupling": {"100 T nm": 1.4, "1000 T nm": 20.0}}, "in_r²SCAN_at_100_T_nm": {"field along x": {"current along x": 2.0, "current along y": 4.8, "current along z": 2.0}, "field along y": {"current along x": 4.8, "current along y": 1.9, "current along z": 2.0}, "field along z": {"current along x": 3.0, "current along y": 3.0, "current along z": 1.2}}}, "Fermi_surface": {"r²SCAN": {"rho_lambda_1e-16_ohm_m2": {"along a": 21.5, "along c": 11.7, "mean": 16.8}, "mean_speed_1e5_m_s": 2.81, "ballistic_conductance_1e15_S_m2": {"(001)": 0.558, "(100)": 0.373, "(110)": 0.379, "(101)": 0.527, "(111)": 0.506}}, "PBEsol": {"rho_lambda_1e-16_ohm_m2": {"along a": 22.2, "along c": 11.6, "mean": 17.0}, "mean_speed_1e5_m_s": 2.71, "ballistic_conductance_1e15_S_m2": {"(001)": 0.552, "(100)": 0.362, "(110)": 0.366, "(101)": 0.524, "(111)": 0.503}}, "LAK": {"rho_lambda_1e-16_ohm_m2": {"along a": 20.7, "along c": 12.2, "mean": 16.8}, "mean_speed_1e5_m_s": 2.76, "ballistic_conductance_1e15_S_m2": {"(001)": 0.545, "(100)": 0.383, "(110)": 0.391, "(101)": 0.517, "(111)": 0.498}}, "HSE06": {"rho_lambda_1e-16_ohm_m2": {"along a": 15.2, "along c": 17.4, "mean": 15.9}, "mean_speed_1e5_m_s": 4.06, "ballistic_conductance_1e15_S_m2": {"(001)": 0.433, "(100)": 0.473, "(110)": 0.481, "(101)": 0.454, "(111)": 0.457}}, "r²SCAN with spin–orbit coupling": {"rho_lambda_1e-16_ohm_m2": {"along a": 22.9, "along c": 11.8, "mean": 17.4}, "mean_speed_1e5_m_s": 2.74, "ballistic_conductance_1e15_S_m2": {"(001)": 0.545, "(100)": 0.352, "(110)": 0.357, "(101)": 0.514, "(111)": 0.492}}}, "at_0_K": {"Hall_coefficient_1e-10_m3_C": {"r²SCAN": {"equal_mean_free_paths": {"field along a": -5.66, "field along c": -4.16, "mean": -5.16}, "equal_relaxation_times": {"field along a": 0.932, "field along c": 5.31, "mean": 2.39}}}, "largest_change_of_a_component_with_finer_meshes_and_sheets_in_r²SCAN": {"equal_mean_free_paths": {"1e-10_m3_C": 0.039, "percent_of_the_largest_component": 0.7}, "equal_relaxation_times": {"1e-10_m3_C": 0.013, "percent_of_the_largest_component": 0.2}}}, "copper_calculated_likewise": {"Hall_coefficient_at_295_K_1e-10_m3_C": {"with_the_phonons'_scattering": {"r²SCAN": -0.399, "PBEsol": -0.389, "RPBE": -0.477}, "equal_mean_free_paths": {"r²SCAN": -0.357, "PBEsol": -0.358, "LAK": -0.35, "HSE06": -0.375}, "equal_relaxation_times": {"r²SCAN": -0.452, "PBEsol": -0.453, "LAK": -0.444, "HSE06": -0.472}}, "transverse_magnetoresistance_at_100_T_nm_percent": {"r²SCAN": 0.027, "PBEsol": 0.027, "LAK": 0.027, "HSE06": 0.028}}, "structure_in_r²SCAN": {"conventional_cell": {"lengths_A": [7.2184, 7.2184, 3.7276], "angles_deg": [90.0, 90.0, 90.0]}, "primitive_vectors_A": [[7.2184, 0.0, 0.0], [0.0, 7.2184, 0.0], [0.0, 0.0, 3.7276]], "fractional_sites": [["Y", 0.0, 0.0, 0.0], ["Y", 0.5, 0.5, 0.5], ["Ni", 0.1539, 0.587, 0.0], ["Ni", 0.8461, 0.413, 0.0], ["Ni", 0.913, 0.6539, 0.5], ["Ni", 0.087, 0.3461, 0.5], ["Ni", 0.3461, 0.087, 0.5], ["Ni", 0.6539, 0.913, 0.5], ["Ni", 0.587, 0.1539, 0.0], ["Ni", 0.413, 0.8461, 0.0], ["As", 0.2811, 0.2811, 0.0], ["As", 0.7189, 0.7189, 0.0], ["As", 0.2189, 0.7811, 0.5], ["As", 0.7811, 0.2189, 0.5]]}, "notes_on_the_results": {"doubts": ["In HSE06 the program warned of a possible lower state, with a gap or unpaired spins, though true metals can get that warning too. None was searched for.", "For a field along at least one axis, the Hall coefficient's sign depends on the scattering.", "In r²SCAN its bands' parts of the mean Hall coefficient for equal paths nearly cancel, so unequal scattering could change even its sign."]}, "run_times": ["r²SCAN relaxation of the crystal, with a search for lower electronic states, in our DFT code (14 atoms): 306 s on 32 vCPUs (Intel Xeon).", "r²SCAN Fermi sheets at 295 K, with their orbits in a magnetic field, in our DFT code, in which at least one calculation stopped for want of memory: 62 s on 16 vCPUs (AMD EPYC).", "r²SCAN Fermi sheets at 295 K, with their orbits in a magnetic field, in our DFT code (14 atoms): 49 s on 16 vCPUs (AMD EPYC).", "r²SCAN Fermi sheets at 0 K, with their orbits in a magnetic field, in our DFT code, 2 runs (14 atoms): 73 to 124 s each on 16 vCPUs (AMD EPYC, Intel Xeon).", "PBEsol Fermi sheets at 295 K, with their orbits in a magnetic field, in our DFT code, in which at least one calculation stopped for want of memory: 162 s on 16 vCPUs (Intel Xeon).", "PBEsol Fermi sheets at 295 K, with their orbits in a magnetic field, in our DFT code (14 atoms): 54 s on 16 vCPUs (Intel Xeon).", "LAK Fermi sheets at 295 K, with their orbits in a magnetic field, in our DFT code, in which at least one calculation stopped for want of memory: 89 s on 16 vCPUs (Intel Xeon).", "LAK Fermi sheets at 295 K, with their orbits in a magnetic field, in our DFT code (14 atoms): 48 s on 16 vCPUs (AMD EPYC).", "HSE06 Fermi sheets at 295 K, with their orbits in a magnetic field, in our DFT code, in which at least one calculation stopped for want of memory: 112 s on 16 vCPUs (AMD EPYC).", "HSE06 Fermi sheets at 295 K, with their orbits in a magnetic field, in our DFT code (14 atoms): 76 s on 16 vCPUs (AMD EPYC).", "r²SCAN with spin–orbit coupling Fermi sheets at 295 K, with their orbits in a magnetic field, in our DFT code, in which at least one calculation stopped for want of memory: 180 s on 16 vCPUs (AMD EPYC).", "r²SCAN with spin–orbit coupling Fermi sheets at 295 K, with their orbits in a magnetic field, in our DFT code (14 atoms): 153 s on 16 vCPUs (Intel Xeon).", "r²SCAN Fermi sheets at 295 K, for the sum over their triangles, in our DFT code (14 atoms): 412 s on 16 vCPUs (AMD EPYC).", "PBEsol Fermi sheets at 295 K, for the sum over their triangles, in our DFT code (14 atoms): 679 s on 16 vCPUs (Intel Xeon).", "LAK Fermi sheets at 295 K, for the sum over their triangles, in our DFT code (14 atoms): 432 s on 16 vCPUs (AMD EPYC).", "HSE06 Fermi sheets at 295 K, for the sum over their triangles, in our DFT code (14 atoms): 668 s on 16 vCPUs (AMD EPYC).", "r²SCAN with spin–orbit coupling Fermi sheets at 295 K, for the sum over their triangles, in our DFT code (14 atoms): 836 s on 16 vCPUs (AMD EPYC)."]}